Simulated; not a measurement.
{"formula": "Ag5InF8", "space_group": "C2/m", "property": "spin–orbit splittings at the band edges", "method": {"name": "r²SCAN with spin–orbit coupling", "program": "dft", "known_error": "In our tests on 11 semiconductors with no atom heavier than tellurium, r²SCAN's split-off energies were typically 5% under the measured ones (in Carrier and Wei, arXiv:cond-mat/0403409), while its gaps are usually too narrow, and its spin splittings have had only one test against measurement (Sakano et al., arXiv:1205.3005)."}, "notes": ["The bands, and so the gap, were made self-consistent with spin–orbit coupling, with no atom moved.", "The crystal has an inversion, which with time reversal keeps every level twofold, so no band's spins are split.", "The remaining notes are on the crystal's structure and ground state.", "r²SCAN puts Cu's and Ag's filled d levels too high, so such a compound's gap is typically 1 to 2 eV too narrow, and can close."], "structure": {"cell": {"a": 9.664, "b": 7.501, "c": 7.235, "beta": 123.35}, "sites": [["Ag", "2a", 0, 0, 0], ["Ag", "4e", 0.25, 0.25, 0], ["Ag", "4i", 0.3977, 0, 0.5967], ["In", "2c", 0, 0, 0.5], ["F", "4i", 0.2465, 0, 0.7699], ["F", "4i", 0.2899, 0, 0.2132], ["F", "8j", 0.0499, 0.1884, 0.332]], "relaxed_in": "r²SCAN", "starting_structure": "a calculated one from the Alexandria database"}, "values": {"r²SCAN_gap_without_the_coupling_eV": 0.9, "r²SCAN_gap_with_the_coupling_eV": 0.82, "valence_top_at": "Γ", "conduction_bottom_at": "Γ", "valence_spin_splitting_meV": 0, "valence_spin_splitting_coefficient_α_eV_Å": 0, "conduction_spin_splitting_meV": 0, "conduction_spin_splitting_coefficient_α_eV_Å": 0}, "ground_state": {"method": "r²SCAN", "program": "dft", "energy_above_hull_meV_per_atom": 42, "magnetic_order": "none"}, "notes_on_the_results": {"notes": ["Without the coupling, neither edge is a threefold level that lies clear of the other bands, so no split-off energy is given.", "The remaining notes are on the crystal's structure and ground state.", "Another structure of this formula, one built by analogy with a form of ErAg₅F₈, in space group I-4, lies 28 meV per atom below the crystal."]}, "run_times": {"this_property": ["r²SCAN+SOC single point with band energies (14 atoms, 75 k-points, with a search for the band edges over many further k-points): 22 s on 16 vCPUs (AMD EPYC)."]}}